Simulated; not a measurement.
{"formula": "Na2Ag2HfTe4", "space_group": "C2/m", "property": "Bader charges", "method": {"name": "r²SCAN+rVV10, with Bader's analysis of the density", "program": "our DFT code", "known_error": "In our tests on over 100 crystals, our DFT code's and VASP's mean charges of an element differed by 0.01 e in the median, and by about 0.3 e at most, in perchlorates, where our DFT code's match a calculation with all the electrons."}, "notes": ["Sites are numbered by element in the order of the structure's list, and are given only where an element's atoms differ by 0.05 e or more.", "A Bader charge is not an oxidation state: in a salt it's usually smaller, and in an alloy it also counts how the atoms share the space.", "Our own script averages the atoms' charges, and gives any maximum of the density on a bond between two like atoms of a non-metal or metalloid to those atoms.", "Electrons between the atoms, as in an electride, count as an atom's unless the density has a maximum there.", "The values leave out spin–orbit coupling.", "The remaining notes are on the crystal's structure and ground state.", "r²SCAN+rVV10 puts Cu's and Ag's filled d levels too high, so such a compound's gap is typically 0.6 to 1.1 eV too narrow, and can close."], "structure": {"cell": {"a": 15.995, "b": 4.23, "c": 7.988, "beta": 115.78}, "sites": [["Na", "4i", 0.1383, 0, 0.5813], ["Ag", "4i", 0.3135, 0, 0.0227], ["Hf", "2a", 0, 0, 0], ["Te", "4i", 0.2012, 0, 0.2253], ["Te", "4i", 0.4987, 0, 0.7436]], "relaxed_in": "r²SCAN+rVV10", "starting_structure": "a calculated one from the Alexandria database"}, "values": {"mean_charges_e": {"Na": 0.86, "Ag": 0.05, "Hf": 1.88, "Te": -0.93}, "charges_of_unlike_sites_e": {"Te1": -0.82, "Te2": -1.03}, "mean_basin_volumes_Å3": {"Na": 10.5, "Ag": 21.1, "Hf": 15.4, "Te": 41.2}}, "ground_state": {"method": "r²SCAN+rVV10", "program": "our DFT code", "energy_above_hull_meV_per_atom": 42, "magnetic_order": "none"}, "run_times": {"this_property": ["Our DFT code, r²SCAN+rVV10 single point with Bader charges (9 atoms, 384 k-points): 30 s on 16 vCPUs (Intel Xeon)."]}}